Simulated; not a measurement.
{"reaction": "InMe2(OAc) → InMe2 + OAc", "what": "Loss of OAc from (acetato)dimethylindium as a radical, in the gas", "ligands": {"Me": "methyl", "OAc": "acetato"}, "about": "Each species is calculated as one uncharged molecule in vacuum, in its lowest form found, whatever its form in a real solid, liquid or vapour. Molecules are chosen to fill series, and some have never been made.", "series": ["Loss of OAc from MMe2(OAc) as a radical, in the gas", "Loss of X from InMe2X as a radical, in the gas", "Loss of OAc from In(OAc)Z2 as a radical, in the gas"], "method": {"program": "The DFT code, in Gaussian basis sets, with all electrons and scalar relativity (X2C).", "structures": "Shapes, conformers and spins were searched with the learned potential OrbMol-v2. The lowest few of each spin were then relaxed in PBE0-D3(BJ), which also gave the harmonic vibrations. That used x2c-TZVPPall on C and H, and the energies' basis on other atoms.", "energies": "Single points on those structures, each with a search for lower electronic states, in x2c-TZVPPall (quadruple zeta from K on) with added diffuse functions, and with no counterpoise correction. Open shells are unrestricted, and so is a singlet where that lowers it. Each species has the spin that is lowest in ωB97M-V, which is the main method. ωB97M(2) is a double hybrid.", "CCSD(T)": "On restricted Hartree–Fock orbitals, in x2c-TZVPPall, plus MP2's change on going to x2c-QZVPPall with added diffuse functions. Hf to Hg instead have cc-pwCVTZ-PP and cc-pwCVQZ-PP, with core potentials. The valence is correlated, with any shells just under it, and the rest is frozen. It isn't extrapolated to a complete basis. Where CCSD(T)'s reference wasn't Hartree–Fock's lowest determinant, both runs of MP2 kept that reference, by maximum overlap. ", "thermal_terms": "An ideal gas at 1 bar, of rigid rotors with PBE0-D3(BJ)'s unscaled harmonic vibrations. The entropy of modes under about 100 cm⁻¹ is damped by Grimme's formula. Only one conformer counts, so entropies and free energies of floppy molecules are rough. All the methods share these terms, and the spin–orbit shift.", "charges_and_bond_orders": "Intrinsic charges and spin populations come from the DFT code's own form of intrinsic atomic orbitals, and bond orders are Wiberg–Mayer indices in similar orbitals.", "spin_orbit_coupling": "Its shift is that of self-consistent two-component PBE0, in a triple-zeta basis with spin–orbit core potentials on heavy atoms. A light degenerate radical has its first-order lowering instead, and a free F, Cl or Br atom has its hydride's shift plus that lowering (an atom's from the DFT code's built-in PBE atom)."}, "check_against_measurements": "This reaction counts as unchecked, as the check had too few cases like it. On 36 measured main-group bond enthalpies (nearly all to H, halogens or alkyls, and none of them to Ga or In), ωB97M-V is off by a mean of 10 kJ/mol (3.1%), and passes the marks that were set beforehand.", "check_of_the_search": "Of 139 random reactions that were searched again, with 2.5 times the effort and other random starts, 0 of 263 species and 2 of 32 saddles came out over 4 kJ/mol lower. The largest fall in a barrier was 41 kJ/mol (13%). The reaction enthalpies moved by a mean of 0.1 kJ/mol (0.04%). That leaves out 1 whose repeat hadn't ended.", "doubts": ["Some of these results are doubtful; see the notes after them."], "products_less_reactants": {"enthalpy_at_298_K_kJ_per_mol": {"ωB97M-V": 454.3, "PBE0-D3(BJ)": 423.1, "r²SCAN-D4": 411.3, "ωB97M(2)": 452.8, "CCSD(T)": 452.9}, "agreement": "The 5 values agree on its sign. They span 43 kJ/mol, or 9% of ωB97M-V's.", "its_parts_kJ_per_mol": {"ωB97M-V electronic energy": 468.5, "spin–orbit shift": -0.4, "PBE0-D3(BJ) zero-point energy": -14.8, "heating to 298 K": 1.0}, "PBE0-D3(BJ)_entropy_at_298_K_J_per_mol_K": 178, "ωB97M-V_Gibbs_energy_at_1_bar_kJ_per_mol": {"298 K": 401, "500 K": 364, "700 K": 326}, "D3(BJ)_dispersion's_part_of_PBE0's_value_kJ_per_mol": 6.8}, "the_broken_bond_in_PBE0-D3(BJ)": {"ligand": "OAc", "binds": "by 2 of its 2 possible donor atoms", "distances_Å": {"In–O": [2.242, 2.244]}, "sum_of_those_bonds'_orders": 0.69, "ligand's_intrinsic_charge_e": -0.53, "ligand's_Bader_charge_e": -0.73, "electronic_energy_to_part_the_unrelaxed_fragments_kJ_per_mol": 467, "their_relaxation_afterwards_kJ_per_mol": {"the rest": -17, "the ligand": -14}}, "ceilings_on_the_rate": {"method": "A rough ceiling, as no path was searched: the equilibrium constant, times the rate at which the two products would rejoin if every collision of hard spheres 5 Å across did so, and at most kT/h. A barrier to rejoining, a change of spin or the need to line up makes the real rate lower, perhaps by powers of ten. It's the forward rate alone, in the high-pressure limit, so a small molecule at a reactor's pressure can be far slower, and a surface far faster. The rates aren't checked against measurements, and an error of 10 kJ/mol changes one 8-fold at 300 °C. The methods share their entropies, whose error can be tenfold too, and isn't in the spread.", "200 °C": {"log10_of_the_rate_per_s": {"ωB97M-V": -30.9, "PBE0-D3(BJ)": -27.5, "r²SCAN-D4": -26.2, "ωB97M(2)": -30.8, "CCSD(T)": -30.8}, "spread_across_methods_in_powers_of_ten": 4.7, "in_ωB97M-V": {"set_by": "the products' parting", "ΔH_kJ_per_mol": 453, "log10_of_the_prefactor_of_exp(−ΔH/RT)_per_s": 19.1}}, "300 °C": {"log10_of_the_rate_per_s": {"ωB97M-V": -22.2, "PBE0-D3(BJ)": -19.3, "r²SCAN-D4": -18.2, "ωB97M(2)": -22.0, "CCSD(T)": -22.0}, "spread_across_methods_in_powers_of_ten": 3.9, "in_ωB97M-V": {"set_by": "the products' parting", "ΔH_kJ_per_mol": 452, "log10_of_the_prefactor_of_exp(−ΔH/RT)_per_s": 19.0}}, "400 °C": {"log10_of_the_rate_per_s": {"ωB97M-V": -16.0, "PBE0-D3(BJ)": -13.6, "r²SCAN-D4": -12.7, "ωB97M(2)": -15.9, "CCSD(T)": -15.9}, "spread_across_methods_in_powers_of_ten": 3.3, "in_ωB97M-V": {"set_by": "the products' parting", "ΔH_kJ_per_mol": 451, "log10_of_the_prefactor_of_exp(−ΔH/RT)_per_s": 19.0}}}, "species": [{"species": "InMe2(OAc)", "name": "(acetato)dimethylindium", "formula": "C4H9InO2", "spin": "singlet", "starts_relaxed": {"by the learned potential": 24, "by DFT, until clearly higher": 1}, "in_PBE0-D3(BJ)": {"bonds_to_the_centre": [{"ligand": "Me", "count": 2, "distances_Å": {"In–C": 2.135}, "bond_order": 0.86, "relaxed_force_constant_N_per_m": 202, "ligand's_intrinsic_charge_e": -0.3}, {"ligand": "OAc", "count": 1, "binds": "by 2 of its 2 possible donor atoms", "distances_Å": {"In–O": [2.242, 2.244]}, "sum_of_those_bonds'_orders": 0.69, "ligand's_intrinsic_charge_e": -0.53}], "angles_degrees": {"C–In–C": [142], "C–In–O": [106, 107], "O–In–O": [59]}, "centre's_charge_e": {"intrinsic": 1.13, "Bader": 1.43}, "dipole_moment_D": 0.51, "highest_filled_level_eV": -7.59, "orbital_gap_eV": 7.1, "zero_point_energy_kJ_per_mol": 321.0, "entropy_at_298_K_J_per_mol_K": 447, "strongest_harmonic_infrared_bands_[cm⁻¹,km/mol]": [[708, 110], [748, 51], [1451, 59], [1514, 273], [1598, 248]], "atoms_Å": "In 0.000 0.000 0.000; C 1.141 -0.028 -1.805; H 1.861 0.791 -1.784; H 0.469 0.122 -2.649; H 1.677 -0.967 -1.934; C -0.195 -1.011 1.870; H 0.715 -0.900 2.459; H -1.029 -0.576 2.420; H -0.382 -2.074 1.719; O -0.572 2.140 0.357; C -1.725 1.924 -0.112; C -2.737 3.025 -0.147; O -2.037 0.772 -0.532; H -2.247 3.995 -0.167; H -3.342 2.962 0.760; H -3.400 2.903 -1.001"}}, {"species": "InMe2", "name": "dimethylindium", "formula": "C2H6In", "spin": "doublet", "⟨S²⟩_in_ωB97M-V": 0.754, "starts_relaxed": {"by the learned potential": 16, "by DFT, until clearly higher": 1}, "in_PBE0-D3(BJ)": {"bonds_to_the_centre": [{"ligand": "Me", "count": 2, "distances_Å": {"In–C": 2.196}, "bond_order": 0.87, "relaxed_force_constant_N_per_m": 154, "ligand's_intrinsic_charge_e": -0.31}], "angles_degrees": {"C–In–C": [118]}, "centre's_charge_e": {"intrinsic": 0.63, "Bader": 0.77}, "centre's_intrinsic_spin_population": 0.71, "dipole_moment_D": 0.25, "highest_filled_level_eV": -4.88, "orbital_gap_eV": 2.68, "zero_point_energy_kJ_per_mol": 181.3, "entropy_at_298_K_J_per_mol_K": 340, "strongest_harmonic_infrared_bands_[cm⁻¹,km/mol]": [[467, 48], [718, 47], [3043, 39], [3134, 24], [3164, 14]], "atoms_Å": "In 0.000 0.000 0.000; C 1.225 0.946 -1.559; H 1.843 1.720 -1.097; H 1.878 0.186 -1.992; H 0.613 1.384 -2.345; C 0.968 -0.555 1.892; H 0.259 -0.539 2.718; H 1.372 -1.564 1.794; H 1.788 0.138 2.093"}}, {"species": "OAc", "name": "the neutral radical of the acetato ligand", "formula": "C2H3O2", "smiles": "CC([O])=O", "spin": "doublet", "⟨S²⟩_in_ωB97M-V": 0.757}], "notes_on_the_results": {"doubts": ["The DFT code warned of OAc in CCSD(T) (other roots, reference not lowest), so that method's value is less sure."]}, "run_times": ["search over shapes, conformers and spins, with the learned potential OrbMol-v2, 3 runs (7 to 16 atoms): 19 to 72 s each on 4 vCPUs (AMD EPYC).", "PBE0-D3(BJ) relaxations and vibrations, in the DFT code (16 atoms): 171 s on 8 vCPUs (AMD EPYC).", "single points in four functionals, with PBE0's charges and bond orders, in the DFT code (16 atoms): 103 s on 8 vCPUs (AMD EPYC).", "PBE0-D3(BJ) relaxations and vibrations, in the DFT code, 2 runs (7 to 9 atoms): 73 to 76 s each on 4 vCPUs (AMD EPYC).", "single points in four functionals, with PBE0's charges and bond orders, in the DFT code, 2 runs (7 to 9 atoms): 21 to 70 s each on 4 vCPUs (AMD EPYC).", "PBE0 single points without and with spin–orbit coupling, in the DFT code, 3 runs (7 to 16 atoms): 14 to 22 s each on 4 vCPUs (AMD EPYC).", "CCSD(T) in a triple-zeta basis, and MP2 in a quadruple-zeta one, in the DFT code (16 atoms): 305 s on 16 vCPUs (Intel Xeon).", "CCSD(T) in a triple-zeta basis, and MP2 in a quadruple-zeta one, in the DFT code, 3 runs (7 to 9 atoms): 49 to 77 s each on 8 vCPUs (AMD EPYC, Intel Xeon).", "PBE0-D3(BJ) single points of the two unrelaxed fragments, in the DFT code (9 atoms): 10 s on 4 vCPUs (AMD EPYC)."]}